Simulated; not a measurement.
{"formula": "BaMg6Ag4", "space_group": "P-6m2", "property": "surface energy and work function", "of": {"face": "(1 0 -1 0)", "terminations": ["2 Mg, with Ag at 0.88 Å beneath it as cut", "Ba, with Mg at 0.46 Å beneath it as cut"]}, "method": {"name": "r²SCAN on a slab", "program": "dft", "known_error": "In our r²SCAN tests, work functions were 0.2 eV too low on average and up to 0.7 (37 faces of 16 crystals), and five elements' mean surface energies within 21% of measurement; compounds' are untested."}, "notes": ["The surface stress is rough: in our test on one face of a metal, it went from 0.8 to 1.9 N/m with the mesh and the thickness.", "The cut breaks 16.5 Ba–Mg (3.64 to 4.00 Å), 11.0 Mg–Mg (3.33 Å), 8.2 Mg–Ag (2.75 to 2.85 Å) and 5.5 Ba–Ag (3.68 Å) bonds per nm², for the two new faces together.", "The slab's two sides differ, so its energy and stress are their means, and any pair of numbers is in the order of the terminations.", "The slab is bare and stoichiometric. A learned potential (PET-OMat) chose its cut and starting positions, from which r²SCAN relaxed it, with its middle held. A reconstruction may have been missed, and no other thickness was tried."], "structure": {"cell": {"a": 7.949, "c": 4.58}, "sites": [["Ba", "1a", 0, 0, 0], ["Mg", "3j", 0.5332, 0.4668, 0], ["Mg", "3k", 0.2053, 0.7947, 0.5], ["Ag", "1c", "1/3", "2/3", 0], ["Ag", "3k", 0.7912, 0.2088, 0.5]], "relaxed_in": "r²SCAN", "starting_structure": "a calculated one from the Alexandria database", "slab": {"atoms": 22, "thickness_A": 13.8, "surface_cell": {"a": 4.58, "b": 7.95, "gamma": 90.0}}}, "values": {"mean_surface_energy_J_per_m2": 0.7, "work_function_eV": [3.32, 2.33], "mean_tensile_surface_stress_averaged_over_directions_N_per_m": 1.0, "outer_atoms_move_out_from_slab_middle_A": [{"Mg": -0.12}, {"Ba": -0.08}]}, "ground_state": {"method": "r²SCAN", "program": "dft", "energy_above_hull_meV_per_atom": 31, "magnetic_order": "none"}, "notes_on_the_results": {"notes": ["Another cut of this face gives 0.76 J/m², as the mean of its two sides."]}, "run_times": {"this_property": ["The learned potential PET-OMat, first guess at the structure, which DFT may not use (11 atoms): 9 s on 4 vCPUs (AMD EPYC).", "The learned potential PET-OMat, screening and relaxations of candidate slabs, 3 runs (at most 112 atoms): from 34 s (1 face) to 4.5 min (11 faces) on 16 vCPUs (AMD EPYC), summing to 6.0 min.", "r²SCAN relaxation in a fixed cell, 4 runs (cell with vacuum, 4 steps): from 22 s (22 atoms, 40 k-points) to 46 s (33 atoms, 24 k-points) on 16 vCPUs (AMD EPYC), summing to 2.2 min.", "r²SCAN single point, 5 runs: from 63 s (22 atoms, 84 k-points, cell with vacuum) to 3.2 min (33 atoms, 48 k-points, cell with vacuum) on 16 vCPUs, summing to 8.3 min.", "r²SCAN single point, 3 runs (11 atoms): from 31 s (735 k-points) to 1.8 min (840 k-points) on 4 vCPUs (AMD EPYC), summing to 4.1 min.", "Together these used 4.7 vCPU-hours.", "These runs were for 4 cuts of its faces together."]}}